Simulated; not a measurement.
{"formula": "Mg2Ni", "space_group": "Fddd", "property": "plasma frequency and Fermi velocity", "method": {"name": "r²SCAN", "program": "The DFT code and BoltzTraP2 26.3.1", "known_error": "In our tests on 28 metals, its plasma frequencies missed the measured ones by 13% in the median and were mostly too high, most of all in the magnets Fe and FeSn, at 1.7 and 2.6 times the measured."}, "notes": ["BoltzTraP2 interpolated the bands from 3449 irreducible k-points. The sums over the Fermi surface are at 300 K, without spin–orbit coupling. The plasma frequency is Drude's, unscreened. All electrons are taken to have one mean free path λ, which isn't calculated. Correlations that make electrons heavier are left out."], "values": {"plasma_frequency_eV": 4.5, "rms_fermi_velocity_1e5_m_per_s": 5.55, "resistivity_times_mean_free_path_1e-16_ohm_m2": 14.4, "lowest_plasma_frequency_eV": 3.83, "highest_plasma_frequency_eV": 5.21, "resistivity_times_mean_free_path_along_best_axis_1e-16_ohm_m2": 11.1, "resistivity_times_mean_free_path_along_worst_axis_1e-16_ohm_m2": 18.3}, "structure": {"origin_choice": 2, "cell": {"a": 5.084, "b": 9.051, "c": 17.449}, "sites": [["Mg", "16f", 0.125, 0.2868, 0.125], ["Mg", "16g", 0.125, 0.125, 0.538], ["Ni", "16g", 0.125, 0.125, 0.2514]], "relaxed_in": "r²SCAN", "starting_structure": "a calculated one from the Alexandria database"}, "ground_state": {"method": "r²SCAN", "program": "dft", "energy_above_hull_meV_per_atom": 0, "magnetic_order": "none"}, "notes_on_the_results": {"notes": ["The plasma frequency is 5.21 eV along c, 4.35 along a and 3.83 along b, with a root mean square of 4.50. On their own k-mesh, these sums have 0.42 states per eV and atom at the Fermi level.", "The resistivity times λ is 11.1 × 10⁻¹⁶ Ω m² along c, 15.5 along a and 18.3 along b, with a harmonic mean of 14.4."]}, "run_times": {"this_property": ["r²SCAN single point with band energies, 11 runs (12 atoms, 320 k-points): from 5 s (bands at 77 k-points) to 34 s (bands at 1,150 k-points) on 16 vCPUs, summing to 3.8 min.", "BoltzTraP2, band interpolation and Boltzmann transport, 4 runs (12 atoms): from 7 s (7 bands, 77 irreducible k-points) to 14 s (8 bands, 1,268 irreducible k-points) on 4 vCPUs (AMD EPYC), summing to 37 s.", "BoltzTraP2, band interpolation and Boltzmann transport (12 atoms, 8 bands, 3,449 irreducible k-points): 39 s on 32 vCPUs (Intel Xeon).", "Together these used 83 vCPU-minutes."]}}